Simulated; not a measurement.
{"material": "perovskite SrHfO₃ with 1 Al for Hf and 1 Ta for Hf in 8 formula units, in the lowest arrangement found, stress-free", "wanted": "its permittivity, soft modes and gap, as a capacitor's dielectric", "series": ["perovskite SrMO₃ with 1 Al for M and 1 Ta for M in 8 formula units, in the lowest arrangement found, stress-free: M changes", "perovskite SrHfO₃ with 1 Al for Hf and 1 M for Hf in 8 formula units, in the lowest arrangement found, stress-free: M changes", "perovskite SrHfO₃ with 1 Al for Hf in 8 formula units, made neutral, in the lowest arrangement found, stress-free: what makes it neutral changes", "perovskite SrHfO₃ with 1 M for Hf and 1 Ta for Hf in 8 formula units, in the lowest arrangement found, stress-free: M changes", "perovskite AHfO₃ with 1 Al for Hf and 1 Ta for Hf in 8 formula units, in the lowest arrangement found, stress-free: A changes"], "method": "Plane-wave PAW DFT in VASP 6.6.1 (a patched build, r10), at 0 K and without spin, in a neutral periodic cell, Sr₈Hf₆AlTaO₂₄. It has a cutoff of 600 eV, mostly the GW potentials, a correction for Pulay stress, and 8 k-points, moved a quarter of a step off Γ. The learned potential PET-MAD relaxed all 3 distinct arrangements of the added and missing atoms. It then searched for distortions from 40 shaken starts, and PBEsol relaxed its lowest 3 minima and went on from the lowest. As the cell repeats, its added Ta and Al atoms form endless rows of sites under 4 Å apart. Each functional relaxed the atoms and the lattice itself, and went on downhill wherever a vibration at Γ was unstable, alone or with a strain, whose stiffness was taken from the learned potential. So only distortions with this cell's period were tried. Force constants are by central differences: along all 117 directions in PBEsol, and along the soft and polar ones (22 in r²SCAN+rVV10 and 19 in the LDA) in the others, with PBEsol's between the rest. Optical permittivities and Born charges are by perturbation theory, which VASP doesn't have for meta-GGAs. So each permittivity that is labelled r²SCAN+rVV10 has that functional's structure and forces, but PBEsol's optical part and Born charges on that structure. For fields of 1 MV/cm, the atoms are relaxed at fixed strain under the field's forces on their zero-field Born charges, with the symmetry that the field leaves. Gaps are on a finer mesh through Γ. A hybrid's is for the r²SCAN+rVV10 structure, as PBEsol's gap there plus the hybrid's change from it on a coarse mesh. The dielectric-dependent hybrid is PBE0 with its share of exact exchange set to 1 over PBEsol's mean optical permittivity there.", "definitions": "Permittivities are relative and at fixed strain, for one domain with classical ions at 0 K, and have no part from moving walls, hopping defects or carriers. a, b and c are the conventional axes of the ideal perovskite structure, as this cell deforms them. Where it shears them, values along a, b and c are along the three perpendicular directions that lie nearest to them. A mean is a third of the trace. A numerical range is for every force constant being 0.1 eV/Å² stiffer or softer, and a permittivity is given as over a value where a direction that carries a dipole is too flat to resolve. The permittivity between two fields is the change in electric displacement over the change in field, each applied to the relaxed cell. An axis's soft mode is the lowest transverse vibration that gives at least a tenth of the ions' permittivity along it, or else the one that gives most. Where several give about a tenth, a slight change in the forces can change which that is. A negative frequency is an imaginary one. A polar distortion is one that allows a polarisation which the ions on their ideal sites wouldn't, and may be only a dopant's off-centring. Shifts are from the nearest ideal sites, less the anions' mean shift. Their polarisation has no part from the electrons, and includes that of the atoms that move around a dopant or vacancy, which isn't ferroelectricity. Space groups hold within 0.012 Å, and coordinations are Hoppe's effective ones. A cell's framework is the bonds of the cations on Hf's sites, up to 1.3 times each one's mean length. The cell counts as its phase while it keeps most of the ideal framework's bonds, gains few others, and keeps roughly its shape, so it may be tilted, distorted, or rebuilt around a dopant.", "known_errors": ["Against measurements, where the first method is judged by marks that were set beforehand. In these checks alone, a cell with any polar distortion counts as having a 1/ε of 0, since none of the measured crystals is ferroelectric.", "1/ε of zirconates, hafnates, scandates and like perovskites at room temperature, in r²SCAN+rVV10, PBEsol and the LDA: 22 values are off by a mean 10%, 13% and 11%, or with signs −2.5%, −8% and −2.3% (mark 20%). That passes.", "1/ε between undoped oxides or their axes, in r²SCAN+rVV10, PBEsol and the LDA: 20 changes are off by 23%, 24% and 26% of their mean size (mark 50%); the sign is right in 20, 20 and 20 of 20 (mark 80%). That passes. Scored again afterwards, with each polar cell's own permittivity: 20 changes are off by 24%, 26% and 26% of their mean size; the sign is right in 20, 19 and 20 of 20.", "1/ε with doping or alloying, in rutile, perovskites and MgO, where Al in rutile has only a sign, in r²SCAN+rVV10, PBEsol and the LDA: 7 changes are off by 132%, 122% and 136% of their mean size (mark 50%); the sign is right in 8, 5 and 7 of 10 (mark 80%). That misses. Scored again afterwards, with each polar cell's own permittivity: 7 changes are off by 62%, 72% and 63% of their mean size; the sign is right in 8, 6 and 7 of 10.", "The permittivity in a field has no check against measurements for such oxides.", "Undoped oxides' soft modes at room temperature, in r²SCAN+rVV10, PBEsol and the LDA: 11 values are off by a mean 17%, 27% and 15%, or with signs −14%, −27% and −9% (mark 15%). That misses.", "Undoped oxides' lattice constants at room temperature, in r²SCAN+rVV10, PBEsol and the LDA: 12 values are off by a mean 0.2%, 0.3% and 1.2%, or with signs −0.2%, −0.3% and −1.2% (mark 0.5%). That passes.", "Undoped oxides' optical permittivity, which for the first method is PBEsol's on its structure, in r²SCAN+rVV10, PBEsol and the LDA: 7 values are off by a mean 15%, 16% and 15%, or with signs 15%, 16% and 15% (mark 10%). That misses.", "Undoped oxides' gaps, mostly optical ones, in HSE06, the dielectric-dependent hybrid, r²SCAN+rVV10, PBEsol and the LDA: 18 values are off by a mean 8%, 6%, 29%, 42% and 40%, or with signs −2.6%, 3.0%, −29%, −42% and −40% (mark 10%); 11 changes are off by 38%, 20%, 38%, 48% and 43% of their mean size (mark 50%); the sign is right in 10, 11, 10, 9 and 10 of 11 (mark 80%). That passes.", "A ferroelectric cell's permittivity is that of one frozen domain. So a dopant or strain that makes it more polar can lower it here, and yet raise it at room temperature, by bringing the Curie point nearer. No such permittivity has a check against measurements.", "A finer k-mesh moved a soft mode's force constant by up to 0.1 eV/Å² in rutile, anatase and SrTiO₃, which is about 3% of a permittivity of 100, and 30% of one of 1,000. Equivalent axes can differ by as much. Four cases were repeated whole on finer meshes, which moved their gaps by under 1%.", "In the first 63 repeats in Quantum ESPRESSO, with other potentials, PBEsol's 1/ε differed by a median 3%. Soft crystals differed more: KTaO₃'s permittivity was about 330 here and 2,500 there, and BaO's 109 and 75.", "A doped cell is one arrangement, and not an average over them. So the arrangement, and the cell's shape, can decide the sign of a change, and of a trend with the share.", "The learned potential slightly favours polar forms. Of the first 135 cells that were searched again from another seed, two ended lower, by 1 and 4 meV per formula unit. "], "static_permittivity_along_a_b_c": {"r²SCAN+rVV10": [31.0, 35.8, 32.6], "PBEsol": [36.3, 40.6, 39.0], "LDA": [34.6, 37.9, 37.6]}, "mean_static_permittivity": {"r²SCAN+rVV10": 33.1, "PBEsol": 38.6, "LDA": 36.7}, "principal_static_permittivities": {"r²SCAN+rVV10": [26.2, 28.2, 45.1], "PBEsol": [28.6, 30.4, 56.9], "LDA": [27.1, 28.2, 54.8]}, "optical_permittivity_along_a_b_c": {"PBEsol on the r²SCAN+rVV10 structure": [4.46, 4.47, 4.46], "PBEsol": [4.46, 4.47, 4.46], "LDA": [4.48, 4.49, 4.48]}, "along b (the most polarisable axis in PBEsol)": {"static_permittivity's_numerical_range": {"r²SCAN+rVV10": [34.3, 37.5], "PBEsol": [38.4, 43.3], "LDA": [35.8, 40.5]}, "permittivity_between_fields_of_±1_MV_per_cm": {"r²SCAN+rVV10": 35.7, "PBEsol": 40.7, "LDA": 37.9}, "polarisation_gained_in_each_field_uC_per_cm2": {"r²SCAN+rVV10": [3.07, 3.07], "PBEsol": [3.52, 3.52], "LDA": [3.27, 3.27]}, "energy_stored_in_each_field_J_per_cm3": {"r²SCAN+rVV10": [1.53, 1.53], "PBEsol": [1.76, 1.76], "LDA": [1.63, 1.63]}}, "soft_mode_along_a_b_c_per_cm": {"r²SCAN+rVV10": [208, 74, 74], "PBEsol": [64, 64, 64], "LDA": [64, 64, 64]}, "its_share_of_the_ions'_permittivity": {"r²SCAN+rVV10": [0.11, 0.12, 0.22], "PBEsol": [0.12, 0.15, 0.23], "LDA": [0.13, 0.15, 0.3]}, "the_cell's_lowest_and_highest_optical_vibration_per_cm": {"PBEsol": [35, 841]}, "gap_eV": {"r²SCAN+rVV10": 3.91, "PBEsol": 3.43, "LDA": 3.44, "HSE06": 4.97, "dielectric-dependent hybrid": 5.49}, "dielectric-dependent_hybrid's_share_of_exact_exchange": 0.224, "space_group": {"r²SCAN+rVV10": "P-1", "PBEsol": "P-1", "LDA": "P-1"}, "a_b_c_A": {"r²SCAN+rVV10": [4.027, 4.038, 4.028], "PBEsol": [4.024, 4.035, 4.026], "LDA": [3.99, 3.999, 3.991]}, "angles_deg": {"r²SCAN+rVV10": [90.1, 89.9, 89.9], "PBEsol": [90.1, 89.9, 89.9], "LDA": [90.1, 89.9, 89.9]}, "volume_per_formula_unit_A3": {"r²SCAN+rVV10": 65.5, "PBEsol": 65.37, "LDA": 63.69}, "mean_polar_shift_of_Hf_along_a_b_c_A": {"r²SCAN+rVV10": [0.0, 0.0, 0.0], "PBEsol": [0.0, 0.0, 0.0], "LDA": [0.0, 0.0, 0.0]}, "mean_angle_at_the_anions_that_join_octahedra_deg": {"r²SCAN+rVV10": 162.1, "PBEsol": 161.3, "LDA": 160.5}, "what_explains_them_in_r²SCAN+rVV10": {"by_element": {"Sr": {"mean_bond_A": 2.714, "shortest_bond_A": 2.491, "coordination": 9.2, "largest_shift_A": 0.17, "mean_PBEsol_born_charge_along_a_b_c_e": [2.55, 2.53, 2.55]}, "Hf": {"mean_bond_A": 2.068, "shortest_bond_A": 2.046, "coordination": 6.0, "largest_shift_A": 0.0, "mean_PBEsol_born_charge_along_a_b_c_e": [5.67, 5.75, 5.67]}, "Ta": {"mean_bond_A": 1.989, "shortest_bond_A": 1.986, "coordination": 6.0, "largest_shift_A": 0.0, "mean_PBEsol_born_charge_along_a_b_c_e": [7.04, 6.16, 6.97]}, "Al": {"mean_bond_A": 1.961, "shortest_bond_A": 1.932, "coordination": 5.9, "largest_shift_A": 0.0, "mean_PBEsol_born_charge_along_a_b_c_e": [3.58, 3.93, 3.58]}, "O": {"largest_shift_A": 0.5, "mean_PBEsol_born_charge_along_a_b_c_e": [-2.71, -2.7, -2.71]}}, "framework's_bonds": {"ideal": 48, "lost": 0, "new": 0}, "valence_edge": {"over_the_mean_potential_at_the_oxygen_cores_eV": 121.93, "elements'_shares": {"O": 0.96}}, "conduction_edge": {"over_the_mean_potential_at_the_oxygen_cores_eV": 125.84, "elements'_shares": {"Ta": 0.51, "Hf": 0.35, "O": 0.1, "Sr": 0.05}}}, "changes": {"from": "perovskite SrHfO₃, stress-free", "1000 over the mean static permittivity": {"r²SCAN+rVV10": -6.2, "PBEsol": -7.4, "LDA": -8.7, "methods_agree_on_the_sign": "yes"}, "the permittivity between fields of ±1 MV/cm along the most polarisable axis": {"r²SCAN+rVV10": 7.6, "PBEsol": 9.3, "LDA": 8.7, "methods_agree_on_the_sign": "yes"}, "the gap, in eV": {"r²SCAN+rVV10": -0.87, "PBEsol": -0.75, "LDA": -0.7, "HSE06": -0.89, "dielectric-dependent hybrid": -0.9, "methods_agree_on_the_sign": "yes"}}, "r²SCAN+rVV10_structure": {"cell_A": [[8.055, 0.007, 0.006], [0.007, 8.075, -0.006], [0.006, -0.006, 8.056]], "fractional_positions": {"Sr": "0.9994 0.9977 0.0007; 0.0112 0.9889 0.5131; 0.0061 0.5162 0.9909; 0.0118 0.5127 0.5069; 0.4882 0.9873 0.9931; 0.4939 0.9838 0.5091; 0.4888 0.5111 0.9869; 0.5006 0.5023 0.4993", "Hf": "0.2500 0.2500 0.2500; 0.2500 0.7500 0.2500; 0.7500 0.2500 0.2500; 0.7500 0.2500 0.7500; 0.7500 0.7500 0.2500; 0.7500 0.7500 0.7500", "Ta": "0.2500 0.2500 0.7500", "Al": "0.2500 0.7500 0.7500", "O": "0.2912 0.2537 0.9932; 0.0015 0.2912 0.2070; 0.2042 0.0007 0.2425; 0.2088 0.2463 0.5068; 0.0066 0.2424 0.7889; 0.2562 0.0032 0.7538; 0.2453 0.7443 0.9898; 0.0004 0.7016 0.2538; 0.2958 0.4993 0.2575; 0.2547 0.7557 0.5102; 0.0102 0.7539 0.7437; 0.2438 0.4968 0.7462; 0.7153 0.2011 0.9985; 0.4985 0.2088 0.2930; 0.7976 0.9997 0.2901; 0.7847 0.2989 0.5015; 0.4934 0.2576 0.7111; 0.7467 0.0006 0.7016; 0.7582 0.7957 0.9997; 0.4996 0.7984 0.2462; 0.7024 0.5003 0.2099; 0.7418 0.7043 0.5003; 0.4898 0.7461 0.7563; 0.7533 0.4994 0.7984"}}, "run_times": ["a search with the learned potential PET-MAD (40 atoms): 263 s on 16 vCPUs (AMD EPYC).", "PBEsol relaxation in VASP, 4 runs (40 atoms): 362 to 749 s each on 32 vCPUs (AMD EPYC, Intel Xeon).", "PBEsol forces on displaced atoms in VASP, 8 runs (40 atoms): 1,383 to 3,692 s each on 32 vCPUs (AMD EPYC).", "r²SCAN+rVV10 relaxation in VASP (40 atoms): 896 s on 32 vCPUs (Intel Xeon).", "PBEsol permittivity and Born charges by perturbation theory in VASP, 2 runs (40 atoms): 947 to 1,742 s each on 32 vCPUs (AMD EPYC).", "r²SCAN+rVV10 forces on displaced atoms in VASP, 8 runs (40 atoms): 530 to 1,266 s each on 32 vCPUs (AMD EPYC, Intel Xeon).", "r²SCAN+rVV10 relaxation under constant forces in VASP (40 atoms): 991 s on 32 vCPUs (AMD EPYC).", "r²SCAN+rVV10 levels on a fine mesh in VASP (40 atoms): 848 s on 32 vCPUs (AMD EPYC).", "PBEsol relaxation under constant forces in VASP (40 atoms): 381 s on 32 vCPUs (Intel Xeon).", "PBEsol levels on a fine mesh in VASP, 2 runs (40 atoms): 603 to 640 s each on 32 vCPUs (AMD EPYC).", "LDA relaxation in VASP (40 atoms): 412 s on 32 vCPUs (AMD EPYC).", "LDA forces on displaced atoms in VASP, 3 runs (40 atoms): 297 to 1,024 s each on 32 vCPUs (AMD EPYC).", "LDA permittivity and Born charges by perturbation theory in VASP (40 atoms): 1,308 s on 32 vCPUs (AMD EPYC).", "LDA relaxation under constant forces in VASP (40 atoms): 422 s on 32 vCPUs (AMD EPYC).", "LDA levels on a fine mesh in VASP (40 atoms): 684 s on 32 vCPUs (AMD EPYC).", "HSE06 single point in VASP (40 atoms): 2,205 s on 32 vCPUs (AMD EPYC).", "dielectric-dependent hybrid single point in VASP (40 atoms): 980 s on 32 vCPUs (AMD EPYC)."]}